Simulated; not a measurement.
{"formula": "Ba3Si4", "space_group": "P4_2/mnm", "property": "phonon spectrum", "method": {"name": "harmonic phonons by finite displacements in r²SCAN", "program": "The DFT code for the forces and phonopy 4.13 for the interpolation, with our own scripts for the force constants and sums", "known_error": "In our tests of r²SCAN on insulators without moments, the highest optical frequency at Γ, without any longitudinal shift, was typically 1.3% from the measured one (91 crystals) and the entropy at 298 K 1.2% (62), with nine in ten within about 6 and 4%, but one soft polar mode was 30% too low."}, "notes": ["The force constants are from frozen waves at 6 distinct wavevectors, on a superlattice that is at least 17 Å across.", "The sums over the modes are given whether or not the crystal survives to each temperature, and leave out anharmonicity and thermal expansion.", "An instability between the calculated wavevectors could be missed, as could a weak one to a uniform strain.", "The Debye temperature is that of a Debye spectrum with the same mean frequency, and can lie far from the usual one, which rests on the sound waves.", "The dispersion's lines are in the reciprocal axes of the conventional cell, and run from Γ up to the wave that doubles the primitive cell. A point with * is interpolated, which is least sure for the lowest branches, and can make a real mode imaginary. Without the LO–TO splitting, its longitudinal modes may be too low at ζ = 0, and any interpolated point is less sure."], "caution": "Some of these results are doubtful; see the notes after them.", "values": {"has_imaginary_modes": false, "highest_frequency_cm-1": 449, "optical_frequencies_at_gamma_cm-1": [51, 51, 52, 55, 56, 56, 66, 66, 66, 67, 71, 71, 71, 71, 73, 73, 74, 74, 74, 76, 77, 81, 82, 83, 83, 87, 87, 92, 92, 94, 98, 98, 108, 134, 134, 136, 136, 137, 140, 140, 140, 150, 150, 156, 157, 158, 158, 158, 158, 158, 161, 162, 164, 170, 170, 170, 171, 179, 184, 184, 191, 308, 309, 310, 310, 314, 314, 318, 320, 320, 320, 326, 326, 392, 392, 393, 395, 443, 446, 448, 448], "frequencies_at_zone_boundary_cm-1": {"Z": [33, 33, 35, 35, 45, 45, 59, 59, 60, 60, 63, 63, 70, 70, 71, 71, 72, 72, 74, 74, 76, 76, 76, 76, 80, 80, 80, 80, 89, 89, 92, 92, 97, 97, 101, 101, 133, 133, 136, 136, 140, 140, 145, 145, 146, 146, 155, 155, 157, 157, 158, 158, 162, 162, 169, 169, 170, 170, 171, 171, 184, 184, 184, 184, 308, 308, 310, 310, 314, 314, 319, 319, 320, 320, 326, 326, 392, 392, 394, 394, 444, 444, 448, 448], "R": [36, 36, 43, 43, 51, 51, 58, 58, 59, 59, 63, 63, 66, 66, 67, 67, 75, 75, 78, 78, 80, 80, 82, 82, 83, 83, 83, 83, 85, 85, 91, 91, 91, 91, 99, 99, 136, 136, 139, 139, 141, 141, 147, 147, 148, 148, 154, 154, 159, 159, 159, 159, 161, 161, 164, 164, 171, 171, 174, 174, 184, 184, 186, 186, 312, 312, 313, 313, 314, 314, 317, 317, 324, 324, 324, 324, 392, 392, 394, 394, 447, 447, 447, 447], "X": [39, 39, 41, 41, 54, 54, 55, 55, 64, 64, 65, 65, 65, 65, 68, 68, 70, 70, 72, 72, 75, 75, 79, 79, 82, 82, 85, 85, 86, 86, 88, 88, 96, 96, 105, 105, 135, 135, 140, 140, 142, 142, 147, 147, 147, 147, 154, 154, 159, 159, 160, 160, 162, 162, 166, 166, 172, 172, 172, 172, 183, 183, 187, 187, 312, 312, 313, 313, 314, 314, 317, 317, 323, 323, 324, 324, 392, 392, 394, 394, 446, 446, 448, 448], "A": [46, 46, 48, 48, 52, 52, 55, 55, 56, 56, 59, 59, 60, 60, 64, 64, 68, 68, 76, 76, 78, 78, 84, 84, 86, 86, 86, 86, 86, 86, 92, 92, 97, 97, 105, 105, 132, 132, 134, 134, 142, 142, 145, 145, 151, 151, 153, 153, 157, 157, 160, 160, 162, 162, 164, 164, 172, 172, 172, 172, 184, 184, 188, 188, 306, 306, 313, 313, 315, 315, 316, 316, 320, 320, 326, 326, 392, 392, 394, 394, 443, 443, 449, 449], "M": [46, 46, 47, 47, 52, 52, 54, 54, 60, 60, 61, 61, 64, 64, 67, 67, 74, 74, 74, 74, 76, 76, 82, 82, 85, 85, 87, 87, 88, 88, 91, 91, 95, 95, 98, 98, 132, 132, 135, 135, 142, 142, 145, 145, 152, 152, 155, 155, 159, 159, 160, 160, 163, 163, 163, 163, 172, 172, 173, 173, 185, 185, 187, 187, 306, 306, 313, 313, 315, 315, 317, 317, 320, 320, 327, 327, 392, 392, 393, 393, 443, 443, 449, 449]}, "dispersion_cm-1": {"(ζ, 0, 0)": {"ζ = 0": [0, 0, 0, 51, 51, 52, 55, 56, 56, 66, 66, 66, 67, 71, 71, 71, 71, 73, 73, 74, 74, 74, 77, 77, 81, 82, 83, 83, 87, 87, 92, 92, 94, 98, 98, 108, 134, 134, 136, 136, 137, 140, 140, 140, 150, 150, 156, 157, 158, 158, 158, 158, 158, 161, 162, 164, 170, 170, 170, 171, 179, 184, 184, 191, 308, 309, 310, 310, 314, 314, 318, 320, 320, 320, 326, 326, 392, 392, 393, 395, 443, 446, 448, 448], "ζ = 1/4*": [23, 23, 36, 47, 50, 51, 56, 56, 58, 62, 65, 65, 67, 68, 70, 71, 73, 73, 74, 74, 75, 76, 76, 81, 81, 81, 82, 86, 87, 88, 89, 89, 94, 95, 101, 107, 134, 135, 138, 138, 138, 142, 142, 146, 148, 151, 154, 156, 158, 158, 159, 160, 161, 161, 163, 164, 171, 171, 171, 172, 180, 184, 185, 190, 310, 311, 311, 311, 314, 314, 317, 319, 321, 321, 325, 326, 392, 392, 393, 394, 444, 446, 448, 448], "ζ = 1/2": [39, 39, 41, 41, 54, 54, 55, 55, 64, 64, 65, 65, 65, 65, 68, 68, 70, 70, 72, 72, 75, 75, 79, 79, 82, 82, 85, 85, 86, 86, 88, 88, 96, 96, 105, 105, 135, 135, 140, 140, 142, 142, 147, 147, 147, 147, 154, 154, 159, 159, 160, 160, 162, 162, 166, 166, 172, 172, 172, 172, 183, 183, 187, 187, 312, 312, 313, 313, 314, 314, 317, 317, 323, 323, 324, 324, 392, 392, 394, 394, 446, 446, 448, 448]}, "(ζ, ζ, 0)": {"ζ = 0": [0, 0, 0, 51, 51, 52, 55, 56, 56, 66, 66, 66, 67, 71, 71, 71, 71, 73, 73, 74, 74, 74, 77, 77, 81, 82, 83, 83, 87, 87, 92, 92, 94, 98, 98, 108, 134, 134, 136, 136, 137, 140, 140, 140, 150, 150, 156, 157, 158, 158, 158, 158, 158, 161, 162, 164, 170, 170, 170, 171, 179, 184, 184, 191, 308, 309, 310, 310, 314, 314, 318, 320, 320, 320, 326, 326, 392, 392, 393, 395, 443, 446, 448, 448], "ζ = 1/4*": [29, 32, 45, 49, 51, 53, 54, 56, 58, 61, 65, 65, 66, 66, 68, 68, 70, 71, 74, 74, 74, 78, 78, 80, 82, 84, 84, 86, 87, 89, 89, 91, 94, 96, 98, 106, 135, 135, 135, 139, 139, 144, 145, 146, 150, 151, 154, 156, 158, 158, 159, 160, 162, 163, 163, 163, 171, 171, 172, 172, 181, 184, 186, 189, 308, 311, 311, 313, 314, 316, 316, 318, 320, 323, 324, 327, 392, 392, 393, 394, 444, 446, 447, 449], "ζ = 1/2": [46, 46, 47, 47, 52, 52, 54, 54, 60, 60, 61, 61, 64, 64, 67, 67, 74, 74, 74, 74, 76, 76, 82, 82, 85, 85, 87, 87, 88, 88, 91, 91, 95, 95, 98, 98, 132, 132, 135, 135, 142, 142, 145, 145, 152, 152, 155, 155, 159, 159, 160, 160, 163, 163, 163, 163, 172, 172, 173, 173, 185, 185, 187, 187, 306, 306, 313, 313, 315, 315, 317, 317, 320, 320, 327, 327, 392, 392, 393, 393, 443, 443, 449, 449]}, "(0, 0, ζ)": {"ζ = 0": [0, 0, 0, 51, 51, 52, 55, 56, 56, 66, 66, 66, 67, 71, 71, 71, 71, 73, 73, 74, 74, 74, 77, 77, 81, 82, 83, 83, 87, 87, 92, 92, 94, 98, 98, 108, 134, 134, 136, 136, 137, 140, 140, 140, 150, 150, 156, 157, 158, 158, 158, 158, 158, 161, 162, 164, 170, 170, 170, 171, 179, 184, 184, 191, 308, 309, 310, 310, 314, 314, 318, 320, 320, 320, 326, 326, 392, 392, 393, 395, 443, 446, 448, 448], "ζ = 1/4*": [17, 17, 26, 49, 49, 53, 54, 54, 55, 64, 65, 65, 69, 70, 70, 72, 72, 74, 74, 74, 76, 77, 77, 77, 80, 80, 81, 85, 85, 90, 92, 92, 92, 100, 100, 104, 133, 133, 136, 136, 140, 140, 141, 142, 149, 150, 156, 156, 156, 157, 158, 160, 161, 161, 164, 167, 170, 170, 170, 171, 180, 184, 184, 189, 308, 309, 310, 310, 314, 314, 318, 320, 320, 320, 326, 326, 392, 392, 393, 394, 443, 445, 448, 448], "ζ = 1/2": [33, 33, 35, 35, 45, 45, 59, 59, 60, 60, 63, 63, 70, 70, 71, 71, 72, 72, 74, 74, 76, 76, 76, 76, 80, 80, 80, 80, 89, 89, 92, 92, 97, 97, 101, 101, 133, 133, 136, 136, 140, 140, 145, 145, 146, 146, 155, 155, 157, 157, 158, 158, 162, 162, 169, 169, 170, 170, 171, 171, 184, 184, 184, 184, 308, 308, 310, 310, 314, 314, 319, 319, 320, 320, 326, 326, 392, 392, 394, 394, 444, 444, 448, 448]}}, "density_of_states": {"bin_width_cm-1": 25, "percent_of_modes": [0, 5, 18, 18, 2, 11, 18, 5, 0, 0, 0, 0, 13, 2, 0, 5, 0, 5]}, "mean_frequency_cm-1": 169, "mean_frequency_by_element_cm-1": {"Ba": 79, "Si": 236}, "debye_temperature_of_the_mean_frequency_K": 324, "widest_gap_cm-1": 115, "branch_groups": [{"branches": 36, "range_cm-1": [0, 108], "kinetic_energy_percent": {"Ba": 92}}, {"branches": 28, "range_cm-1": [132, 191], "kinetic_energy_percent": {"Si": 90}}, {"branches": 12, "range_cm-1": [306, 327], "kinetic_energy_percent": {"Si": 100}}, {"branches": 4, "range_cm-1": [392, 395], "kinetic_energy_percent": {"Si": 100}}, {"branches": 4, "range_cm-1": [443, 449], "kinetic_energy_percent": {"Si": 100}}], "zero_point_energy_meV_per_atom": 31.4, "vibrational_free_energy_meV_per_atom": {"50 K": 30, "100 K": 25, "200 K": 3, "298 K": -31, "600 K": -175, "1000 K": -425}, "vibrational_entropy_J_per_K_mol_atoms": {"50 K": 5.7, "100 K": 14.6, "200 K": 27.8, "298 K": 36.8, "600 K": 53.5, "1000 K": 66.1}, "isochoric_heat_capacity_J_per_K_mol_atoms": {"50 K": 9.5, "100 K": 16.2, "200 K": 21.4, "298 K": 23.1, "600 K": 24.5, "1000 K": 24.8}, "isochoric_specific_heat_at_298_K_J_per_g_K": 0.309, "mean_on_site_force_constant_N_per_m": {"Ba": 57, "Si": 113}, "rms_displacement_along_one_axis_at_298_K_Å": {"Ba": 0.113, "Si": 0.112}, "rms_displacement_along_one_axis_at_0_K_Å": {"Ba": 0.042, "Si": 0.058}, "rms_displacement_by_axis_at_298_K_Å": {"Ba": {"c": 0.115, "perpendicular to c": 0.112}, "Si": {"c": 0.112, "perpendicular to c": 0.112}}}, "structure": {"cell": {"a": 8.585, "c": 11.909}, "sites": [["Ba", "4d", 0, 0.5, 0.25], ["Ba", "4e", 0, 0, 0.1689], ["Ba", "4f", 0.3368, 0.3368, 0], ["Si", "8i", 0.1027, 0.7003, 0], ["Si", "8j", 0.2006, 0.2006, 0.3546]], "relaxed_in": "r²SCAN", "starting_structure": "a calculated one from the Materials Project"}, "ground_state": {"method": "r²SCAN", "program": "dft", "energy_above_hull_meV_per_atom": 0, "magnetic_order": "none"}, "notes_on_the_results": {"notes": ["With so small a gap the electrons are smeared by 0.15 eV, as a metal's are, which can put some of them across it.", "The band gap in r²SCAN is too small for Born charges, so the LO–TO splitting is left out near Γ, and the top of each band of modes may be too low. So may the highest frequency, and any gap between the bands may be too wide or not be real.", "The zone's boundary is listed only where a wave doubles the cell. The softest mode there has 79% of its kinetic energy on Ba and 21% on Si, and moves the atoms mostly perpendicular to c. Ba moves furthest.", "The remaining notes are on the crystal's structure and ground state.", "In r²SCAN, a gap as narrow as this crystal's is often half the real one, or less."]}, "run_times": {"this_property": ["r²SCAN single point, 58 runs: from 21 s (28 atoms, 128 k-points) to 3.0 min (56 atoms, 64 k-points) on 16 vCPUs (AMD EPYC), summing to 1.8 h.", "phonopy, phonon spectrum and thermal properties from given force constants (28 atoms): 1 s on 4 vCPUs (AMD EPYC).", "phonopy, phonon density of states from given force constants (28 atoms): 2 s on 4 vCPUs (AMD EPYC).", "phonopy, phonon dispersion from given force constants (28 atoms): 2 s on 4 vCPUs (AMD EPYC).", "Together these used 29 vCPU-hours."]}}